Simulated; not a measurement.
{"formula": "Cs2Cu3HgF12", "space_group": "C2/m", "property": "magnetic ground state among collinear orders", "method": {"name": "r²SCAN", "program": "dft", "known_error": "On oxides and halides that come out as metals without a U in our tests, it told rightly whether a magnet has a net moment or is an antiferromagnet in 25 of 44, and gave moments to 32 of 38 that have no magnetic order. Its competing phases and elements may have used any of our builds. Put on one zero, their energies agreed within 0.13 meV per atom in nine of ten, but about one magnetic run in fifty ended in another state."}, "notes": ["The moments are spins alone, and a site's is that within a sphere whose radius is about 0.4 of its atom's shortest bond.", "A label such as Cu2 counts that element's sites, in the structure's order.", "The values with spin–orbit coupling rest on a further run, with no atom moved and the spins started along c. All the others leave it out.", "The polarisation is averaged over about 0.1 eV.", "Without a U, r²SCAN can turn an insulating oxide or halide with moments into a metal.", "r²SCAN can give a metal moments that are too large, or that the real one lacks, and can choose the wrong order."], "caution": "Some of these results are doubtful; see the notes after them.", "values": {"magnetic_order": "ferrimagnetic", "kind_of_order_is_decided_in_this_method": false, "net_moment_μB_per_formula_unit": 1.56, "magnetisation_T": 0.065, "site_moments_μB": {"Cu2": 1.04, "Cu1": -1.03, "F2": 0.14, "F1": -0.1, "F4": 0.1}, "spin_polarisation_at_fermi_level_percent": 54, "with_spin_orbit": {"sizes_of_spin_moments_μB": {"Cu": 1.04}, "net_spin_moment_μB_per_formula_unit": 1.5}, "without_it_on_the_same_k_points": {"sizes_of_spin_moments_μB": {"Cu": 1.04}, "net_spin_moment_μB_per_formula_unit": 1.5}, "list_of_orders": [{"order": "the ground state's order (spins opposed in 2/3 of the Cu–Cu pairs at 3.68 Å, 2/3 at 6.35 Å and 2/3 at 6.38 Å)", "energy_meV_per_magnetic_atom": -28}, {"order": "spins opposed in 2/3 of the Cu–Cu pairs at 3.68 Å, 1/3 at 6.35 Å and 2/3 at 6.38 Å", "energy_meV_per_magnetic_atom": -27}, {"order": "spins opposed in 2/3 of the Cu–Cu pairs at 3.68 Å, 2/3 at 6.35 Å and 1/3 at 6.38 Å", "energy_meV_per_magnetic_atom": -16.6}, {"order": "spins opposed in 2/3 of the Cu–Cu pairs at 3.68 Å, 1/3 at 6.35 Å and 1/3 at 6.38 Å", "energy_meV_per_magnetic_atom": -16.4}, {"order": "parallel spins", "energy_meV_per_magnetic_atom": 0}]}, "structure": {"cell": {"a": 12.643, "b": 7.433, "c": 7.273, "beta": 124.76}, "sites": [["Cs", "4i", 0.3837, 0, 0.6608], ["Cu", "2a", 0, 0, 0], ["Cu", "4e", 0.25, 0.25, 0], ["Hg", "2c", 0, 0, 0.5], ["F", "4i", 0.0992, 0, 0.3123], ["F", "4i", 0.3037, 0, 0.0309], ["F", "8j", 0.1041, 0.1914, 0.0007], ["F", "8j", 0.149, 0.2262, 0.6844]], "relaxed_in": "r²SCAN", "starting_structure": "a calculated one from the Alexandria database"}, "ground_state": {"method": "r²SCAN", "program": "dft", "energy_above_hull_meV_per_atom": 0}, "notes_on_the_results": {"notes": ["By their coarse meshes of k-points, the list's energies can be several meV off.", "The crystal's relaxation began in space group R-3m with 18 atoms in the primitive cell, and didn't keep that symmetry.", "The magnetic order is undecided, since the lowest states are too close to rank with confidence. One of them has opposed spins and no net moment, and the values are for another. Spins are opposed in all of the Cu1–Cu2 pairs at 3.67 Å and in none of the Cu2–Cu2 pairs at 3.72 Å. The pairs that F bridges at over 140° are Cu–F–Cu at 3.67 Å (146°), all opposed; and Cu–F–Cu at 3.72 Å (145°), all parallel.", "This is the lowest state found from eight collinear starts. The list's distances and energies, per Cu, are from rougher runs with fewer k-points, on the structure relaxed from parallel spins. With the two compared states relaxed and with the full k-points, this state lies 35 meV per Cu below parallel spins. The list leaves out further states, from −6.3 up.", "By our own fit to the orders' energies, the Cu–Cu pairs at 3.68 Å favour opposed spins, yet this order has 1/3 of them parallel. So a non-collinear order, which this search leaves out, is likely to be lower on the undistorted crystal, although this order's distortion can make up for that.", "The ground state's Fermi level lies about 0.5 eV above a gap of about 0.3 eV, with 1 electron between them for every 18 atoms. It isn't a half-metal: the majority spin has a gap of 0.76 eV, but the Fermi level lies 0.07 eV above it."]}}